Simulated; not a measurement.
{"formula": "EuCu2", "space_group": "Imma", "property": "magnetic ground state among collinear orders", "method": {"name": "r²SCAN", "program": "dft", "known_error": "On compounds whose moments are Eu's in our tests, it told rightly whether a magnet has a net moment or is an antiferromagnet in 40 of 65, gave a net moment to 25 of the 51 antiferromagnets, and gave moments to all 6 that have no magnetic order. Its competing phases and elements may have used one too. Put on one zero, their energies agreed within 0.13 meV per atom in nine of ten, but about one magnetic run in fifty ended in another state."}, "notes": ["The moments are spins alone, and a site's is that within a sphere whose radius is about 0.4 of its atom's shortest bond.", "The polarisation is averaged over about 0.1 eV.", "Eu's filled 4f levels lie too high, and can add states of one spin at the Fermi level, so the polarisation may be far too large.", "r²SCAN puts Eu's filled 4f levels too high, which narrows the gap of a compound of divalent Eu or closes it, and its volume can be 5% too small.", "r²SCAN can choose the wrong magnetic order in a metal."], "caution": "Some of these results are doubtful; see the notes after them.", "values": {"magnetic_order": "ferromagnetic", "kind_of_order_is_decided_in_this_method": true, "net_moment_μB_per_formula_unit": 7.12, "magnetisation_T": 1.45, "site_moments_μB": {"Eu": 6.76}, "spin_polarisation_at_fermi_level_percent": 43, "list_of_orders": [{"order": "parallel spins", "energy_meV_per_magnetic_atom": 0}, {"order": "spins opposed in half of the Eu–Eu pairs at 3.63 Å, none at 3.68 Å and all at 7.35 Å", "energy_meV_per_magnetic_atom": 6.7}, {"order": "spins opposed in all of the Eu–Eu pairs at 3.63 Å, half at 3.68 Å and all at 7.35 Å", "energy_meV_per_magnetic_atom": 9.7}, {"order": "spins opposed in all of the Eu–Eu pairs at 3.63 Å, half at 3.68 Å and none at 7.35 Å", "energy_meV_per_magnetic_atom": 9.8}]}, "structure": {"cell": {"a": 4.38, "b": 7.109, "c": 7.352}, "sites": [["Eu", "4e", 0, 0.25, 0.0485], ["Cu", "8h", 0, 0.0634, 0.6634]], "relaxed_in": "r²SCAN", "starting_structure": "a calculated one from the Materials Project"}, "ground_state": {"method": "r²SCAN", "program": "dft", "energy_above_hull_meV_per_atom": 2}, "notes_on_the_results": {"notes": ["By their coarse meshes of k-points, the list's energies can be several meV off.", "This is the lowest state found from 11 collinear starts. The list's distances and energies, per Eu, are from rougher runs with fewer k-points, on the structure relaxed from parallel spins. With the two compared states relaxed and with the full k-points, the best other state lies 7.5 meV per Eu higher. The list leaves out further states, from +10.1 up."]}}